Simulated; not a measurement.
{"formula": "CaGeSe2", "space_group": "P4/mmm", "property": "orbital make-up of the electronic states", "method": {"name": "r²SCAN, with Löwdin's projections of the states", "program": "our DFT code", "known_error": "In our tests on 61 crystals, our DFT code and VASP agreed within 0.05 eV on a centre and 1 point on a share nine times in ten, but another choice of orbitals often changes a share by 10 to 60% of itself, and typically moves a centre by 0.1 eV, or by 0.3 for an early metal's d and 0.7 for a metal's p."}, "notes": ["Our DFT code projects the states on free atoms' orbitals, made orthogonal by Löwdin's method, and our own script averages over energy, so counts and shares are approximate.", "A shell's centre is the mean energy of the middle 80% of its filled states, over all its element's atoms, and its marks are the means around their 10% and 90% points. Its count includes its share of the bonds, so a formally empty shell has one too.", "Energies are from the valence-band top, and states are counted down to −17 eV. A shell may have gaps between its marks, so its centre is a mean and needn't be a level. Weight in a distant band can pull a mark far out, and the centre too.", "The shares of the highest filled and the lowest empty state are means over any states that are degenerate with them. Those within 0.3 eV can differ, since a flatter band nearby can outweigh that state.", "The rest of the states lies in shells that aren't named, such as most elements' outer s, or in no orbital, as between the atoms. Most metals' empty p shells aren't projected on, so their neighbours' counts and shares take in part of that weight.", "The empty d shell of Ca is projected on for the shares, and not for the counts.", "The d shell of Ca is wide enough to take in part of the neighbours' states, so its weight in the filled states can be too high.", "These states are calculated without spin–orbit coupling, which would split Se 4p."], "caution": "The crystal's structure or ground state is in some doubt; see the notes after the results.", "values": {"filled_shells": {"Ge 4s": {"electrons_per_atom": 1.9, "centre_eV": -7.32, "lower_mark_eV": -10.2, "upper_mark_eV": -1.4}, "Ge 4p": {"electrons_per_atom": 1.9, "centre_eV": null, "lower_mark_eV": null, "upper_mark_eV": -1.6}, "Se 4p": {"electrons_per_atom": 4.9, "centre_eV": -2.72, "lower_mark_eV": -4.8, "upper_mark_eV": -1.4}}, "shares_within_0.3_eV_of_the_valence_band_top_percent": {"Se 4p": 45, "Ge 4s": 32, "Ca 3d": 12, "Ge 4p": 9, "the rest": 2}, "shares_within_0.3_eV_of_the_conduction_band_bottom_percent": {"Ge 4p": 82, "Se 4p": 3, "the rest": 15}, "shares_of_the_highest_filled_state_percent": {"Se 4p": 48, "Ge 4s": 37, "Ca 3d": 14, "the rest": 1}, "shares_of_the_lowest_empty_state_percent": {"Ge 4p": 80, "the rest": 20}}, "structure": {"cell": {"a": 4.097, "c": 5.806}, "sites": [["Ca", "1a", 0, 0, 0], ["Ge", "1d", 0.5, 0.5, 0.5], ["Se", "1b", 0, 0, 0.5], ["Se", "1c", 0.5, 0.5, 0]], "relaxed_in": "r²SCAN", "starting_structure": "a calculated one from the Open Quantum Materials Database"}, "ground_state": {"method": "r²SCAN", "program": "our DFT code", "energy_above_hull_meV_per_atom": 81, "magnetic_order": "none"}, "notes_on_the_results": {"notes": ["Part of Ge 4p lies far down, among the s bands, which pull its lower mark down to −11.4 eV, and can pull its centre too, which comes out at −4.09 eV, so neither is given as a value.", "The remaining notes are on the crystal's structure and ground state.", "Another structure of this formula, one from Alexandria in space group Pm, lies 42 meV per atom below the crystal.", "At its size, the gap in r²SCAN is typically 20 to 40% too narrow, by our tests, and can be under half the real one."]}, "run_times": {"this_property": ["Our DFT code, r²SCAN single point with density of states, 2 runs (4 atoms, 180 k-points, 1,960-point k-mesh for the density of states): 15 to 17 s each on 4 vCPUs (AMD EPYC).", "Of these, the runs added for the analysis of the shells (methods run: r²SCAN) used 60 vCPU-seconds.", "Of these, the runs added for the analysis of the band edges (methods run: r²SCAN) used 68 vCPU-seconds.", "A calculation may also rest on runs that weren't added for it."]}}